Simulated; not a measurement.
{"series": "Guests making the same hops into vacancies of amorphous Ti₄₂C₁₇N₄₁, in which only the guest changes", "guest": "Na", "host": "amorphous Ti₄₂C₁₇N₄₁", "what": "One Na atom on a site of Ti, hopping into a vacancy of that site's element beside it. A real glass needn't diffuse by vacancies, which can close up, above all when it's warm.", "method": "Plane-wave PAW DFT in our DFT code, in neutral cells at the host's own lattice, with a Gaussian smearing of 0.1 eV and no vibrational terms. r²SCAN relaxed the atoms to about 0.025 eV/Å, and ran climbing-image elastic bands to 0.06, at the one k-point (¼, ¼, ¼) and without the program's default test that a top has only one unstable direction. Its energies are single points with a search for lower electronic states, on a shifted 2×2×2 mesh, with a smooth cutoff centred on 510 eV, and are extrapolated to no smearing. PBEsol and RPBE have the same structures, scaled to the host's volume in that functional, with no relaxation or search of their own, so a very low barrier can come out negative. They start from r²SCAN's state, or for a foreign guest from V to Ni afresh, with a moment on it.", "search": "The learned potential PET-MAD-S 1.6 tried 24 random vacancies, each with up to three of its nearest like atoms. 22 stayed open at both ends of a hop with a barrier, and each took its easiest such hop. r²SCAN ran 12 of them for the host's own atom, and these are among those that it confirmed. So they aren't a fair sample of all its sites, and probably favour that atom over a guest. A guest starts from that atom's band. The potential also relaxed three bowed paths for it, and r²SCAN ran the lowest that went another way, if that was about as low. Other neighbours' hops, and the vacancy's way back round the guest, weren't tried.", "definitions": "The substitution energy is that of exchanging a host atom for the guest, with both elements as reservoirs. It and the binding count from any lower state to which the host relaxed once its atom was put back (host_settled_by_eV). A vacancy's formation energy is against its own element too. The binding is positive where the guest makes the vacancy cheaper to form. The barrier is the path's top over its start. The activation over the host's own atom is the guest's barrier, less that atom's on the same hop and less the binding. An element's reference is its crystal, relaxed in each functional: body-centred cubic Na; hexagonal close-packed Ti. A rate is (kT/h) exp(−barrier/kT), with that prefactor assumed, for a guest that is already at the start. It ignores the hop back, and so is no rate of diffusion. Neighbours lie within 0.45 Å of the sum of the two covalent radii. Charges and volumes are Bader's, and are null where the program warned of unstable basins at or beside the guest, and for Be, whose charges proved erratic. Moments are Hirshfeld's, and in a host that is otherwise no magnet a small one on the cell alone may be an artefact. atoms_near lists those within 3.6 Å of the guest, by their x, y and z from it in Å. band is at the one k-point, and gives each image's distance of the guest from its start in Å, and its energy in eV. Of the other bands, an unfinished one was usually stopped as too high, so its top is no saddle, and one to no well ends under 0.05 eV below its top. band's_warnings are the program's own codes. estimated_change_at_a_relaxed_volume_eV comes from the pressures and the bulk modulus, and isn't included in any value.", "lab_check": "This sort of host hasn't been checked. In metallic glasses, changes between guests in the main method's mean activation over the host's own atom missed those in measured activation energies of diffusion by 105% of their size.", "known_errors": "Sites differ, and one guest's barriers in one host scatter by a median 60% of their mean. A missed path leaves a barrier too high. Twice as many bowed paths from another seed moved 48 barriers by a mean of 0.000 eV (0.0% of their mean size). Going from the one k-point to the mesh moved 1309 barriers of voids and vacancies by a mean of 0.05 eV (5% of their mean size), and a 3×3×3 mesh then moved 16 voids' barriers by a mean of 0.02 eV (1% of their mean size). VASP's r²SCAN, on the same structures, differed from 23 barriers by a mean of 0.005 eV (0.5% of their mean size). The test of a top's order left 13 voids' barriers unchanged, 12 of them in metallic glasses. Three more, in trial cells of nitrides, gave no comparison, as the repeat found a lower start. No larger cell was tried.", "the_host": {"cells": "3 periodic cells with no surface, chosen from four or five for a low energy and no strong Bragg peak, though so small a cell can be partly ordered or demixed. Learned potentials quenched them from the melt (NEP89, under 1 GPa, at about 100 K/ps; PET-MAD-S 1.6 at about 800 K/ps), with springs to keep hot anions from pairing. The learned PET-MAD-S 1.6 annealed each briefly and kept whichever of 380 or more local disturbances, swaps of unlike atoms among them, lowered it, and r²SCAN relaxed it to about zero stress. Such a glass can still settle further, and a deposited film can be more porous, less pure or crystalline.", "atoms_in_a_cell": {"C": 20, "N": 50, "Ti": 50}, "in_r²SCAN_without_spin": {"density_g_cm3": 4.28, "one_cell's_rough_bulk_modulus_GPa": 150, "states_at_the_Fermi_level_per_eV_and_atom": 0.25, "mean_Bader_charges_e": {"C": -0.75, "N": -1.59, "Ti": 1.89}}}, "over_the_hops": {"on_Ti_sites": {"substitution_energy_eV": {"count": 4, "mean": {"r²SCAN": 3.68, "PBEsol": 4.08, "RPBE": 3.56}, "r²SCAN's_range": [3.28, 4.13], "r²SCAN's_standard_error": 0.21, "methods'_agreement_beyond_0.05_eV": {"on_each_member's_sign": {"agree": 4, "disagree": 0}, "on_each_pair's_order": {"agree": 5, "disagree": 1}}}, "binding_to_the_vacancy_eV": {"count": 1, "mean": {"PBEsol": -0.04, "RPBE": -0.1}, "methods'_agreement_beyond_0.05_eV": {"on_each_member's_sign": {"agree": 0, "disagree": 0, "too_close_to_tell": 1}}}, "barrier_eV": {"count": 1, "mean": {"r²SCAN": 1.2, "PBEsol": 1.04, "RPBE": 1.1}, "methods'_agreement_beyond_0.05_eV": {"on_each_member's_sign": {"agree": 1, "disagree": 0}}}, "activation_over_the_host's_own_atom_eV": {"count": 1, "mean": {"r²SCAN": -0.28, "PBEsol": -0.56, "RPBE": -0.37}, "methods'_agreement_beyond_0.05_eV": {"on_each_member's_sign": {"agree": 1, "disagree": 0}}}}}, "hops": [{"hop": 1, "cell": 1, "between_sites_of": "Ti", "barrier_eV": {"r²SCAN": 1.2, "PBEsol": 1.04, "RPBE": 1.1}, "end_over_start_eV": {"RPBE": 0.22}, "substitution_energy_eV": {"r²SCAN": 3.39, "PBEsol": 3.87, "RPBE": 3.22}, "binding_to_the_vacancy_eV": {"PBEsol": -0.04, "RPBE": -0.1}, "activation_over_the_host's_own_atom_eV": {"r²SCAN": -0.28, "PBEsol": -0.56, "RPBE": -0.37}, "barrier_of_the_host's_own_atom_eV": {"r²SCAN": 1.7, "PBEsol": 1.65, "RPBE": 1.57}, "vacancy's_formation_energy_with_no_guest_eV": {"r²SCAN": 4.59, "PBEsol": 5.22, "RPBE": 3.99}, "log10_of_the_hop's_rate_per_s": {"100 °C": {"r²SCAN": -3.3, "PBEsol": -1.2, "RPBE": -1.9, "spread": 2.1}, "400 °C": {"r²SCAN": 4.2, "PBEsol": 5.3, "RPBE": 4.9, "spread": 1.1}}, "in_r²SCAN": {"with_no_vacancy": {"distance_from_the_site_Å": 0.5, "neighbours": {"C": {"count": 1, "shortest_Å": 2.62, "mean_Å": 2.62}, "N": {"count": 5, "shortest_Å": 2.23, "mean_Å": 2.37}, "Ti": {"count": 9, "shortest_Å": 2.56, "mean_Å": 3.14}}, "charge_e": 0.83, "volume_Å³": 7.0, "moment_μB": 0.0}, "at_the_start": {"neighbours": {"C": {"count": 1, "shortest_Å": 2.51, "mean_Å": 2.51}, "N": {"count": 4, "shortest_Å": 2.2, "mean_Å": 2.31}, "Ti": {"count": 7, "shortest_Å": 2.74, "mean_Å": 3.1}}, "charge_e": 0.84, "volume_Å³": 7.3, "moment_μB": 0.0, "atoms_near": "N -1.20 1.04 1.52; N 2.15 0.31 0.47; N -1.99 0.39 -1.18; N 0.69 0.16 -2.35; C 0.33 -1.75 1.76; Ti -0.97 -0.72 -2.46; Ti 2.26 -1.40 1.04; N -0.82 -2.46 -1.23; Ti -2.59 1.37 0.25; N 0.96 2.80 -0.73; Ti 2.36 2.04 0.71; Ti -0.03 -3.18 0.40; Ti 1.01 2.03 -2.50; Ti -0.61 2.83 1.77"}, "at_the_top": {"neighbours": {"C": {"count": 1, "shortest_Å": 2.22, "mean_Å": 2.22}, "N": {"count": 3, "shortest_Å": 2.03, "mean_Å": 2.23}, "Ti": {"count": 7, "shortest_Å": 2.72, "mean_Å": 3.16}}, "charge_e": 0.83, "volume_Å³": 7.7, "moment_μB": 0.0, "atoms_near": "N -1.86 0.78 0.25; N 2.12 -0.06 -0.60; C -0.09 -2.19 0.33; N 0.69 2.15 1.00; Ti 1.90 -1.89 -0.44; Ti 1.98 1.76 -0.65; Ti -1.23 2.59 0.50; Ti -2.40 0.49 2.00; C -0.79 -0.07 3.12; N 0.51 2.43 -2.09; N 2.44 -1.62 1.56; Ti -3.09 1.05 -1.12; Ti -1.92 -2.55 1.43; N -2.47 0.06 -2.52"}, "moving_most_across_the_top": "the guest", "at_the_end": {"neighbours": {"C": {"count": 3, "shortest_Å": 2.38, "mean_Å": 2.5}, "N": {"count": 4, "shortest_Å": 2.28, "mean_Å": 2.39}, "Ti": {"count": 10, "shortest_Å": 2.8, "mean_Å": 3.22}}, "charge_e": 0.83, "volume_Å³": 6.9, "moment_μB": 0.0}, "jump_Å": 2.84, "neighbours_left_behind": 6, "other_atoms_that_moved_over_1_Å": [], "band": [[0.0, 0.0], [0.3, 0.12], [0.8, 0.72], [1.5, 1.2], [2.3, 0.69], [2.8, 0.31], [2.8, 0.24]], "moved_with_spin": false, "rise_in_the_cell's_pressure_from_start_to_top_GPa": 0.38, "estimated_change_at_a_relaxed_volume_eV": {"barrier": -0.05}}}, {"hop": 2, "cell": 2, "between_sites_of": "Ti", "no_barrier": "The guest hardly rests at its start, as its path rises by under 0.05 eV, on the band or in the single points.", "no_binding": "The guest's places with and without the vacancy are 1.0 Å apart, so the difference between two sites might count as binding.", "substitution_energy_eV": {"r²SCAN": 4.13, "PBEsol": 4.46, "RPBE": 4.01}, "barrier_of_the_host's_own_atom_eV": {"PBEsol": 1.84, "RPBE": 1.67}, "vacancy's_formation_energy_with_no_guest_eV": {"r²SCAN": 3.32, "PBEsol": 3.8, "RPBE": 2.87}, "in_r²SCAN": {"with_no_vacancy": {"distance_from_the_site_Å": 0.3, "neighbours": {"C": {"count": 1, "shortest_Å": 2.31, "mean_Å": 2.31}, "N": {"count": 4, "shortest_Å": 2.17, "mean_Å": 2.22}, "Ti": {"count": 10, "shortest_Å": 2.81, "mean_Å": 3.17}}, "charge_e": 0.82, "volume_Å³": 6.6, "moment_μB": 0.0}, "at_the_start": {"neighbours": {"C": {"count": 1, "shortest_Å": 2.51, "mean_Å": 2.51}, "N": {"count": 4, "shortest_Å": 2.26, "mean_Å": 2.36}, "Ti": {"count": 9, "shortest_Å": 2.97, "mean_Å": 3.14}}, "charge_e": 0.84, "volume_Å³": 7.6, "moment_μB": 0.0}}}, {"hop": 3, "cell": 2, "between_sites_of": "Ti", "no_barrier": "The guest hardly rests at its start, as its path rises by under 0.05 eV, on the band or in the single points.", "no_binding": "The pair falls from its start with hardly any barrier, so that is no resting place.", "substitution_energy_eV": {"r²SCAN": 3.28, "PBEsol": 3.74, "RPBE": 3.29}, "barrier_of_the_host's_own_atom_eV": {"r²SCAN": 0.81, "PBEsol": 0.87, "RPBE": 0.83}, "vacancy's_formation_energy_with_no_guest_eV": {"r²SCAN": 4.2, "PBEsol": 4.57, "RPBE": 3.5}, "in_r²SCAN": {"with_no_vacancy": {"distance_from_the_site_Å": 0.2, "neighbours": {"C": {"count": 2, "shortest_Å": 2.36, "mean_Å": 2.44}, "N": {"count": 5, "shortest_Å": 2.18, "mean_Å": 2.36}, "Ti": {"count": 9, "shortest_Å": 2.74, "mean_Å": 2.95}}, "charge_e": 0.8, "volume_Å³": 6.4, "moment_μB": 0.0}, "at_the_start": {"neighbours": {"C": {"count": 1, "shortest_Å": 2.34, "mean_Å": 2.34}, "N": {"count": 5, "shortest_Å": 2.29, "mean_Å": 2.48}, "Ti": {"count": 9, "shortest_Å": 2.71, "mean_Å": 3.17}}, "charge_e": 0.82, "volume_Å³": 7.4, "moment_μB": 0.0, "atoms_near": "N -1.84 1.33 -0.26; N 0.52 1.67 1.51; C 1.68 -0.99 -1.29; N 0.56 -1.32 1.91; N -1.52 -1.96 0.98; Ti -0.46 0.31 2.66; N 2.19 -1.63 -0.40; Ti 0.34 -2.77 0.44; N -2.16 -1.06 -1.62; Ti -1.71 0.93 -2.22; C -1.97 -1.08 1.92; Ti 1.27 0.41 -2.73; Ti -1.02 2.67 1.04; Ti -3.02 0.61 1.01; N 0.02 2.05 -2.67; Ti -0.75 -1.94 -2.76"}}}, {"hop": 4, "cell": 3, "between_sites_of": "Ti", "no_barrier": "From both sites the guest relaxed to within 1 Å of one place, so it makes no hop between them.", "no_binding": "The guest's places with and without the vacancy are 2.7 Å apart, so the difference between two sites would count as binding.", "doubts": ["At the start, the guest lies over 1 Å from its place in the hop of the host's own atom."], "substitution_energy_eV": {"r²SCAN": 3.93, "PBEsol": 4.25, "RPBE": 3.72}, "barrier_of_the_host's_own_atom_eV": {"r²SCAN": 1.29, "PBEsol": 1.15, "RPBE": 1.25}, "vacancy's_formation_energy_with_no_guest_eV": {"r²SCAN": 3.02, "PBEsol": 3.43, "RPBE": 2.49}, "in_r²SCAN": {"with_no_vacancy": {"distance_from_the_site_Å": 0.3, "neighbours": {"C": {"count": 3, "shortest_Å": 2.14, "mean_Å": 2.38}, "N": {"count": 4, "shortest_Å": 2.06, "mean_Å": 2.26}, "Ti": {"count": 9, "shortest_Å": 2.75, "mean_Å": 3.16}}, "charge_e": 0.81, "volume_Å³": 6.6, "moment_μB": 0.0}, "at_the_start": {"neighbours": {"C": {"count": 1, "shortest_Å": 2.43, "mean_Å": 2.43}, "N": {"count": 4, "shortest_Å": 2.11, "mean_Å": 2.32}, "Ti": {"count": 8, "shortest_Å": 2.88, "mean_Å": 3.13}}, "charge_e": 0.84, "volume_Å³": 7.5, "moment_μB": 0.0, "atoms_near": "N 0.14 1.70 1.24; N 1.24 -1.97 0.03; N -0.40 -0.88 -2.16; C -1.76 -1.64 0.34; N 1.27 1.52 -1.50; Ti -0.06 -2.66 -1.09; N 0.94 -0.86 2.60; Ti -2.37 -0.91 -1.47; Ti 0.89 2.89 -0.06; Ti 1.55 -0.08 -2.66; C -1.82 -1.90 1.68; Ti 0.03 -2.64 1.79; Ti 2.48 -1.46 1.46; Ti -1.64 2.24 1.64; N -2.67 0.69 1.89; N -2.58 1.06 -1.87; C 0.25 -1.69 -3.04; Ti 3.23 1.25 -0.61"}}}], "run_times": ["r²SCAN relaxations and elastic bands in our DFT code, for a hop into a vacancy, 4 runs (119 atoms): 29 to 48 s each on one H200.", "searches for lower electronic states, and single points in r²SCAN, PBEsol and RPBE, in our DFT code, 7 runs (119 to 120 atoms): 31 to 98 s each on one H200.", "a search for paths on the learned potential PET-MAD-S 1.6, 4 runs (119 atoms): 73 to 388 s each on 4 vCPUs (AMD EPYC).", "r²SCAN relaxations and elastic bands in our DFT code, for a hop into a vacancy, 4 runs (119 atoms): 111 to 870 s each on 16 vCPUs (AMD EPYC, Intel Xeon, Intel Xeon 6975P-C).", "searches for lower electronic states, and single points in r²SCAN, PBEsol and RPBE, in our DFT code, 4 runs (119 atoms): 41 to 87 s each on one H100.", "r²SCAN relaxations in our DFT code, of a guest on the host's site, 4 runs (120 atoms): 97 to 199 s each on 8 vCPUs (AMD EPYC, Intel Xeon).", "searches for lower electronic states, and single points in r²SCAN, PBEsol and RPBE, in our DFT code, 4 runs (120 atoms): 797 to 1,046 s each on 16 vCPUs (Intel Xeon, Intel Xeon 6975P-C).", "r²SCAN relaxation of an element's crystal in our DFT code, 2 runs (1 to 2 atoms): 8 to 12 s each on 8 vCPUs (AMD EPYC).", "PBEsol relaxation of an element's crystal in our DFT code, 2 runs (1 to 2 atoms): 6 to 8 s each on 8 vCPUs (AMD EPYC).", "RPBE relaxation of an element's crystal in our DFT code, 2 runs (1 to 2 atoms): 7 to 8 s each on 8 vCPUs (AMD EPYC)."]}